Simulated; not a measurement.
{"step": "CNH* → CN* + H*", "face": "Ir(111)", "about": "Part of a network of reactions for the thermal atomic layer deposition of Ir on itself. The slab was cut from the crystal at rev-vdW-DF2's lattice (a = 3.859 Å), and is 11.1 Å thick, with its lowest 67% of atoms held. In rev-vdW-DF2's tests of this slab with Cl, CO and an adatom, a finer k-mesh than the energies' moved an energy of adsorption by up to 0.02 eV (1.0%), a wider cell (where the site was the same) by 0.05 eV (2.3%), and more held layers by 0.06 eV (2.9%), where the percentages are of those energies' mean size.", "method": "Plane-wave PAW DFT in our DFT code. rev-vdW-DF2 made the structures and vibrations, from starts that learned potentials proposed, and r²SCAN+rVV10, optB88-vdW and RPBE are single points on those structures. optB88-vdW is close kin to rev-vdW-DF2, so their agreement shows little, and RPBE has no dispersion, so it binds large fragments too weakly. A star marks what is adsorbed. Each fragment is alone in its cell on a clean face, where a film that grows is crowded and rough. Energies are electronic, with no zero-point energy unless they say so. The slab is Ir96, with its lowest 64 atoms held, in a cell of 1.03 nm² by 27.5 Å, with a dipole correction. Its k-mesh is 2×2 shifted for structures and 3×3 shifted for energies, which are extrapolated from a Gaussian smearing of 0.2 eV. Each energy had a search for lower electronic states. rev-vdW-DF2's also tested for a magnet, and the other methods have spin only where it found one. Wavenumbers are with the slab held still, so by the reduced mass the stretch of a bond to one of its atoms is too low, by up to about half where that atom is much the lighter. Reactants and products are each at their lowest found, and apart, from runs that aren't among those timed here. Atoms count as bonded within 1.22 times the sum of their covalent radii plus 0.1 Å, and hollows of different stacking aren't told apart.", "search": "The learned potential PET-MAD began 18 scans and 40 guesses with the bonds half made, and refined the lowest, which it also tried at 24 other places. Another learned potential climbed from 32 copies of the lowest tops. DFT tried 4 of the lowest paths, and a lower one may exist. Moves between sites and conformers are taken to be faster than the step. One calculator jumped between all these structures, which is the likely cause of any warning on its trajectory's energy.", "known_errors": ["Against 15 barriers of small molecules on Ru, Rh, Ir and NiAl, derived from measurements (three are those of functionals that match molecular beams, one of them RPBE), the mean absolute error was 0.41 eV (46% of the mean size) in rev-vdW-DF2, 0.50 (55%) in r²SCAN+rVV10, 0.35 (39%) in optB88-vdW and 0.16 (18%) in RPBE. On average rev-vdW-DF2 put the 7 from the gas 0.56 eV (77%) too low, the 5 splittings on the surface 0.29 eV (31%) too low and the 3 recombinations 0.28 eV (22%) too high. In rev-vdW-DF2, 29 differences between them of over 0.2 eV (0.87 on average) were 58% off, and 86% had the right sign. So rev-vdW-DF2 missed our pass mark (0.2 eV and 25%, with differences under 50% off and 85% right in sign). RPBE met it. Trends between faces are barely tested. No measured case had a halogen, a precursor or a large ligand, or was on Mo or a silicide.", "A random 162 steps were searched again on PET-MAD alone, about three times as hard and from another seed. In rev-vdW-DF2 its top was over 0.1 eV lower (about 14% of a typical barrier) in 24, and that much higher in 11. Only 10 of the lower ones were converged saddles that lead to the products, and those were at most 0.5 eV lower.", "As a test of the program alone, VASP made r²SCAN+rVV10 single points on the same structures for 1099 steps of smaller fragments without spin. Its barriers differed from our DFT code's by a mean 0.004 eV (0.6% of their mean size), and by at most 0.03."], "outcome": "The top is a saddle that was converged on DFT's forces, with a negative curvature along its mode. DFT relaxations from its two sides gave the structures before and after it. Those could stop at 0.05 eV/Å, so either may be a shelf and no true minimum.", "top_above_the_reactants_eV": {"rev-vdW-DF2": 1.24, "r²SCAN+rVV10": 1.27, "optB88-vdW": 1.38, "RPBE": 1.55, "range": "0.31 eV, 23% of their mean size (0.14 eV without RPBE)"}, "reaction_energy_eV": {"rev-vdW-DF2": 0.43, "r²SCAN+rVV10": 0.3, "optB88-vdW": 0.46, "RPBE": 0.62, "range": "0.32 eV, 71% of their mean size (0.16 eV without RPBE)", "signs": "agree"}, "rates": {"about": "By transition-state theory, at kT/h over the highest in free energy of the top and the two sides, with no tunnelling, diffusion or count of equivalent paths. Where two fragments meet, a constant is per site, and is to be multiplied by both coverages. The adsorbate's atoms vibrate harmonically on a rigid slab, with imaginary modes and those under 50 cm⁻¹ raised to that, which understates the entropy of what is loosely bound.", "°C": [200, 300, 400], "forward": {"rev-vdW-DF2_zero_point_change_to_the_top_eV": -0.17, "rev-vdW-DF2_prefactor_over_the_top_at_300_°C_per_s": "2.9e+11", "log10_rate_constant_per_s": {"rev-vdW-DF2": [0.0, 2.0, 3.4], "r²SCAN+rVV10": [-0.2, 1.8, 3.2], "optB88-vdW": [-1.4, 0.8, 2.4], "RPBE": [-3.2, -0.7, 1.1], "range": [3.2, 2.7, 2.3], "range_without_RPBE": [1.4, 1.2, 1.0]}}, "backward": {"rev-vdW-DF2_zero_point_change_to_the_top_eV": -0.07, "rev-vdW-DF2_prefactor_over_the_top_at_300_°C_per_s": "1.6e+12", "log10_rate_constant_per_s": {"rev-vdW-DF2": [4.3, 5.7, 6.7], "r²SCAN+rVV10": [2.7, 4.4, 5.5], "optB88-vdW": [3.2, 4.8, 5.9], "RPBE": [3.1, 4.7, 5.8], "range": [1.6, 1.3, 1.2], "range_without_RPBE": [1.6, 1.3, 1.2]}}}, "in_rev-vdW-DF2": {"apart": {"CNH*": "C to 1 Ir", "CN*": "C to 2 Ir; N to 1 Ir", "H*": "H to 1 Ir"}, "along_the_path": {"before": {"eV_against_the_top_on_the_structures_mesh": -1.16, "parting_N2–H3_Å": 1.03, "bonded": "C to 3 Ir; N to 1 Ir"}, "top": {"eV_against_the_top_on_the_structures_mesh": 0.0, "parting_N2–H3_Å": 1.45, "bonded": "C to 3 Ir; N to 1 Ir; H to 1 Ir"}, "after": {"eV_against_the_top_on_the_structures_mesh": -0.66, "parting_N2–H3_Å": 3.05, "bonded": "C to 3 Ir; N to 1 Ir; H to 1 Ir"}}, "at_the_top": {"bonds_to_the_slab_Å": {"C1–Ir(s)": [2.04, 2.06, 2.17], "N2–Ir(s)": [2.24], "H3–Ir(s)": [1.82]}, "own_bonds_Å": {"C1–N2": 1.28}, "bader_charge_e": -0.45, "bader_charges_e": {"C1": 0.31, "N2": -0.94, "H3": 0.17}, "work_function_eV": {"clean": 5.75, "with_it": 5.89}, "d_band_centre_of_the_bonded_atoms_when_clean_eV": -2.13, "largest_move_of_a_slab_atom_Å": 0.12, "wavenumbers_cm-1": "1382i 211 268 342 373 465 726 1090 1405", "structure_Å": "C1 0.00 0.00 1.34; N2 -0.67 -0.80 2.07; H3 -0.35 -2.15 1.63; Ir(s) -1.55 -0.74 0.01; Ir(s) -0.10 1.65 0.11; Ir(s) 1.37 -0.76 0.03; Ir(s) -0.10 -3.09 0.09"}}, "run_times": ["a search for a fragment's poses with the learned potential PET-MAD (99 atoms): 192 s on 16 vCPUs (AMD EPYC).", "a search for a step's saddles with the learned potential PET-MAD (99 atoms): 1,027 s on 16 vCPUs (AMD EPYC).", "rev-vdW-DF2 search for a saddle and its ends in our DFT code, with the learned potential PET-MAD choosing the steps, 2 runs (99 atoms): 1,069 to 1,556 s each on 16 vCPUs (AMD EPYC).", "rev-vdW-DF2 relaxation of a slab in our DFT code (96 atoms): 58 s on 16 vCPUs (AMD EPYC).", "rev-vdW-DF2 single point on a slab in our DFT code, with a search for lower electronic states, 3 runs (96 to 99 atoms): 30 to 660 s each on 16 vCPUs (AMD EPYC).", "r²SCAN+rVV10 single point on a slab in our DFT code, with a search for lower electronic states, 2 runs (96 to 99 atoms): 206 to 290 s each on 16 vCPUs (AMD EPYC).", "optB88-vdW single point on a slab in our DFT code, with a search for lower electronic states, 2 runs (96 to 99 atoms): 52 to 106 s each on 16 vCPUs (AMD EPYC).", "RPBE single point on a slab in our DFT code, with a search for lower electronic states, 2 runs (96 to 99 atoms): 39 to 79 s each on 16 vCPUs (AMD EPYC).", "searches for saddles and their ends with a learned potential, and not DFT (99 atoms): 18 s on one shared H100.", "rev-vdW-DF2 force constants of an adsorbate by finite differences in our DFT code (99 atoms): 632 s on 16 vCPUs (AMD EPYC)."]}